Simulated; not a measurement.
{"formula": "HfPd7Ge2", "space_group": "I4/mmm", "property": "orbital make-up of the electronic states", "method": {"name": "r²SCAN, with Löwdin's projections of the states", "program": "our DFT code", "known_error": "In our tests on 61 crystals, our DFT code and VASP agreed within 0.05 eV on a centre and 1 point on a share nine times in ten, but another choice of orbitals often changes a share by 10 to 60% of itself, and typically moves a centre by 0.1 eV, or by 0.3 for an early metal's d and 0.7 for a metal's p."}, "notes": ["Our DFT code projects the states on free atoms' orbitals, made orthogonal by Löwdin's method, and our own script averages over energy, so counts and shares are approximate.", "A shell's centre is the mean energy of the middle 80% of its filled states, over all its element's atoms, and its marks are the means around their 10% and 90% points. Its count includes its share of the bonds, so a formally empty shell has one too.", "Energies are from the Fermi level, and states are counted down to −12 eV, or −17 for Hf 5d, Ge 4s and Ge 4p. A shell may have gaps between its marks, so its centre is a mean and needn't be a level. Weight in a distant band can pull a mark far out, and the centre too.", "Densities of states are of both spins, and are converged to about 5%, except beside narrow peaks and in dips. Those at the Fermi level are averaged over about 0.1 eV, so beside a steep edge they take in its tail.", "The rest of the states lies in shells that aren't named, such as most elements' outer s, or in no orbital, as between the atoms. Most metals' empty p shells aren't projected on, so their neighbours' counts and shares take in part of that weight.", "These states are calculated without spin–orbit coupling, which would split Hf 5d."], "values": {"filled_shells": {"Hf 5d": {"electrons_per_atom": 2.7, "centre_eV": -3.46, "lower_mark_eV": -5.5, "upper_mark_eV": -0.9}, "Pd 4d": {"electrons_per_atom": 9.3, "centre_eV": -3.57, "lower_mark_eV": -5.4, "upper_mark_eV": -1.9}, "Ge 4s": {"electrons_per_atom": 1.4, "centre_eV": -9.48, "lower_mark_eV": -10.7, "upper_mark_eV": -2.2}, "Ge 4p": {"electrons_per_atom": 2.8, "centre_eV": -4.27, "lower_mark_eV": -6.1, "upper_mark_eV": -1.0}}, "states_at_the_fermi_level_per_eV_per_atom": 0.21, "mean_states_per_eV_per_atom_in_ranges_from_the_fermi_level": {"−1.5 to 0 eV": 0.35, "−0.3 to 0 eV": 0.28, "0 to 0.3 eV": 0.21, "0 to 1.5 eV": 0.39}, "shares_at_the_fermi_level_percent": {"Pd 4d": 38, "Ge 4p": 27, "Hf 5d": 10, "Ge 4s": 5, "the rest": 20}, "states_at_the_fermi_level_per_eV_per_atom_of_its_element": {"Hf 5d": 0.21, "Pd 4d": 0.11, "Ge 4s": 0.051, "Ge 4p": 0.29}}, "structure": {"cell": {"a": 4.01, "c": 20.079}, "sites": [["Hf", "2a", 0, 0, 0], ["Pd", "2b", 0, 0, 0.5], ["Pd", "4d", 0, 0.5, 0.25], ["Pd", "8g", 0, 0.5, 0.099], ["Ge", "4e", 0, 0, 0.3262]], "relaxed_in": "r²SCAN", "starting_structure": "a calculated one from the Alexandria database"}, "ground_state": {"method": "r²SCAN", "program": "our DFT code", "energy_above_hull_meV_per_atom": 31, "magnetic_order": "none"}, "notes_on_the_results": {"notes": ["Within 1.5 eV of the Fermi level the density of states, per eV and atom and averaged over about 0.1 eV, is highest (0.80) at the lower end of that range. Within 1.5 eV of the Fermi level it is lowest (0.13) at −0.85 eV."]}, "run_times": {"this_property": ["Our DFT code, r²SCAN single point with density of states (10 atoms, 9×9×9 k-mesh, 17×17×17 k-mesh for the density of states): 30 s on 16 vCPUs (AMD EPYC)."]}}